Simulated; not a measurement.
{"formula": "Li", "space_group": "Im-3m", "property": "relaxed structure and ground state", "method": {"name": "PBE", "program": "dft", "in_general": "The crystal is relaxed with density functional theory in a plane-wave PAW code, using PBE, a GGA functional, with spin. DFT starts from a learned potential's guess (PET-MAD or PET-OMat) where that lies near the starting structure, and from the starting structure too where the guess goes far. A few collinear magnetic orders are tried wherever a moment survives, and the relaxation keeps the starting symmetry unless such an order lowers it. All this is at 0 K, for perfectly ordered crystals, without zero-point energy, spin–orbit coupling, a Hubbard U or long-range dispersion forces."}, "structure": {"cell": {"a": 3.435}, "sites": [["Li", "2a", 0, 0, 0]], "relaxed_in": "PBE", "starting_structure": "a measured one from the Crystallography Open Database", "before_relaxation": {"space_group": "Im-3m", "cell": {"a": 3.509}, "sites": [["Li", "2a", 0, 0, 0]]}}, "values": {"volume_Å3_per_atom": 20.26, "density_g_per_cm3": 0.57, "formation_energy_eV_per_atom": 0.0, "band_gap_eV": 0.0, "magnetic_order": "none"}, "measured": ["Measured at 293 K: a = 3.509 Å (Covington and Montgomery, The Journal of Chemical Physics, 1957; COD 9012448). The relaxed volume is 6.2% smaller."], "notes_on_the_results": {"notes": ["Relaxed Li: space group Im-3m, 1 atom in the primitive cell, 20.26 Å³ per atom, 0.57 g/cm³", "Neighbours: Li has 14 Li (8 at 2.97 and 6 at 3.43 Å).", "Formation energy: 0.000 eV per atom, from bcc Li (space group Im-3m).", "Magnetism: no moments survive from a start with parallel spins. The first, coarse run had moments, which died in the relaxation.", "Band gap (PBE): none, so it is a metal. The density of states at the Fermi level, averaged over about 0.1 eV, is 0.47 per eV per atom."]}, "run_times": {"this_calculation": ["PBE single point (1 atom, 8×8×8 k-mesh, spin-polarised): 1 s on 4 vCPUs (AMD EPYC).", "PBE relaxation, 2 runs (1 atom): 2 s (22×22×22 k-mesh, 3 steps) and 3 s (16×16×16 k-mesh, spin-polarised, 5 steps) on 4 vCPUs (AMD EPYC).", "PBE single point with band energies (1 atom, 13×13×13 k-mesh, bands at 331 k-points): 1 s on 4 vCPUs (AMD EPYC).", "Together these used 28 vCPU-seconds."]}}